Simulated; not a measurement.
{"material": "amorphous As₁₀Ge₉In₈Te₇₃", "nominal_atomic_percent": {"As": 10.0, "Ge": 9.0, "In": 8.0, "Te": 73.0}, "how_its_cells_were_made": "A learned potential (a NEP) cooled 6 melts of about 100 atoms (starting temperature 1200 K) at 0.7 K/ps, under 0.3 GPa, and another, PET-MAD, annealed them. VASP, in r²SCAN+rVV10 without spin, then relaxed each glass's atoms and volume at 0 K. The melts were cooled under a load, which was chosen to bring six trial glasses near their measured densities. So fast a quench leaves more disorder than a real glass has, and the composition may really crystallise or unmix.", "cell": "Number 3 of 6. One cell's values scatter about the glass's.", "atoms_in_the_cell": {"As": 10, "Ge": 9, "In": 8, "Te": 73}, "structure": {"method": "A learned potential's quench, last relaxed in r²SCAN+rVV10 by our DFT code.", "cubic_cell_side_angstrom": 15.117, "positions_angstrom": {"As": [[10.86, 13.89, 2.17], [7.0, 3.92, 10.13], [5.53, 9.66, 3.88], [9.36, 12.43, 10.55], [13.46, 8.58, 14.98], [7.42, 15.01, 8.57], [10.88, 2.82, 3.13], [5.35, 13.67, 8.72], [8.06, 8.03, 0.68], [2.2, 10.41, 11.48]], "Ge": [[10.03, 5.76, 9.11], [9.01, 13.13, 8.23], [3.81, 12.05, 1.25], [14.58, 2.79, 4.74], [6.35, 5.76, 8.53], [11.27, 5.98, 12.72], [13.99, 0.26, 1.04], [4.07, 0.21, 1.97], [4.86, 2.95, 14.22]], "In": [[7.94, 1.09, 0.81], [1.35, 7.02, 12.89], [10.66, 14.14, 13.76], [1.72, 13.44, 4.28], [6.34, 13.66, 13.03], [7.78, 2.93, 6.15], [1.92, 2.71, 1.74], [12.51, 11.82, 4.97]], "Te": [[0.11, 4.72, 13.99], [14.45, 13.51, 11.08], [9.11, 6.62, 11.38], [1.73, 12.1, 9.49], [13.0, 7.94, 12.45], [0.66, 9.05, 6.6], [5.51, 4.55, 6.38], [6.39, 9.74, 14.66], [4.12, 9.42, 1.65], [7.75, 5.57, 14.87], [9.84, 12.05, 3.83], [8.71, 4.23, 3.76], [7.9, 11.25, 6.8], [9.16, 3.21, 8.69], [15.03, 12.64, 6.39], [2.66, 1.13, 4.16], [11.92, 2.95, 5.51], [12.3, 12.07, 14.76], [5.63, 13.09, 2.84], [8.19, 13.45, 0.01], [4.58, 5.63, 3.24], [2.66, 5.4, 1.21], [3.09, 10.49, 7.52], [14.6, 0.19, 6.94], [3.99, 7.76, 4.99], [4.17, 7.05, 9.21], [12.13, 3.91, 11.34], [5.3, 8.25, 11.4], [6.33, 1.33, 12.38], [10.94, 6.04, 4.82], [3.92, 12.48, 13.82], [1.37, 12.89, 1.58], [5.81, 11.98, 10.68], [8.91, 9.64, 13.17], [3.92, 0.24, 10.21], [13.16, 7.4, 6.24], [1.18, 8.21, 10.36], [13.2, 10.7, 8.99], [12.65, 5.54, 9.06], [4.1, 4.37, 11.84], [0.06, 3.14, 9.48], [6.88, 0.28, 6.05], [0.04, 5.48, 4.55], [10.0, 8.59, 3.86], [14.24, 2.86, 1.99], [7.39, 7.64, 3.3], [0.11, 11.37, 12.84], [13.47, 9.93, 3.05], [7.36, 9.79, 9.12], [4.92, 2.62, 8.91], [10.08, 14.9, 11.13], [10.43, 10.12, 0.36], [2.75, 1.23, 14.55], [5.79, 2.25, 2.16], [9.35, 0.66, 3.3], [11.69, 1.25, 15.09], [14.37, 0.7, 12.62], [4.1, 12.14, 5.25], [11.56, 9.72, 6.98], [11.27, 10.68, 10.96], [1.83, 2.91, 7.38], [12.46, 0.15, 8.72], [8.59, 2.49, 13.6], [12.97, 14.57, 3.52], [1.0, 9.05, 14.81], [4.2, 6.63, 13.51], [8.39, 7.29, 7.64], [0.94, 9.35, 3.84], [13.71, 6.16, 0.85], [1.73, 5.6, 6.78], [1.45, 2.42, 11.96], [10.56, 5.53, 0.11], [10.89, 14.14, 6.69]]}}, "density": {"method": "The volume that VASP's r²SCAN+rVV10 gave after the learned potential's quench.", "known_error": "It was about 4% under the measured density in 32 chalcogenide glasses and films.", "g_per_cm3": 5.59}, "thermal_conductivity": {"method": "Calculated by the harmonic theory of Allen and Feldman, in r²SCAN+rVV10 without spin, by our plane-wave PAW DFT code. That relaxed the cell's atoms again at its volume, to 0.003 eV/Å, and found its force constants by perturbation theory, at 300 eV and Γ. They were interpolated to 4×4×4 wavevectors, with the long-ranged forces of the Born charges. A mode's diffusivity sums its couplings to the others by the heat flux, and we gave that sum's delta function a Gaussian's standard deviation of 0.27 meV, which is four spacings of the lower half of the modes. The modes have Bose–Einstein statistics, and the structure is frozen at every temperature. Anharmonicity, the long free paths of sound waves, any electrons' heat and a film's interfaces are left out.", "known_error": "It usually reads low, and it failed its check on changes. For about 35 chalcogenide glasses and films at room temperature, it gave a median of about 0.75 of the measured value, and 0.6 to 1.15 for eight in ten. Most bulk selenides read about 0.7, as did Ge₂Sb₂Te₅, the best-measured film, while one laboratory's films and two Te-rich glasses mostly read high. It followed the changes among bulk Ge–Ga–Se glasses, but among like tellurides it did worse than assuming none. Other temperatures are unchecked, and many such glasses soften or crystallise below 600 K.", "at_300_k_w_per_m_k": 0.136, "along_x_y_and_z_at_300_k_w_per_m_k": [0.134, 0.144, 0.131], "by_temperature_w_per_m_k": {"100 K": 0.129, "150 K": 0.133, "200 K": 0.135, "250 K": 0.136, "300 K": 0.136, "400 K": 0.137, "500 K": 0.137, "600 K": 0.137}}, "dielectric_response": {"method": "Perturbation theory in r²SCAN+rVV10 by our DFT code, on one shifted k-point, with the ions' part from the harmonic modes at Γ. One soft mode can dominate that part in a cell.", "known_error": "These weren't checked against measurements, and defect levels in a quenched cell's gap can inflate them. In 99 chalcogenide cells the electronic constant was a median 6% above that of a method in VASP, and the static one 9%. In this cell, the program warned that the k-points may be too few for this response.", "electronic_dielectric_constant": 17.0, "static_dielectric_constant": 35.1, "mean_born_charges_e": {"As": 1.21, "Ge": 2.08, "In": 3.11, "Te": -0.76}}, "run_times": ["r²SCAN+rVV10 relaxation, perturbation theory with a field and Allen–Feldman sums in our DFT code (100 atoms): 3,572 s on 16 vCPUs (AMD EPYC)."]}